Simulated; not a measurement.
{"formula": "Rb2BaMo2O8", "space_group": "R-3m", "property": "Seebeck coefficient against doping and temperature", "of": {"carriers": "holes"}, "method": {"name": "Boltzmann equation at a constant relaxation time, on HSE06's bands with spin–orbit coupling, as our own script fitted them to its levels and r²SCAN's", "program": "The DFT code and BoltzTraP2 26.3.1", "known_error": "In our only tests with gaps over 1 eV in r²SCAN, on three oxides and TiCoSb, whose gaps reach 2.2 eV, it fell short of all 14 measured coefficients, typically by a third."}, "notes": ["BoltzTraP2 interpolated the bands from 53 k-points that symmetry leaves distinct, and misses further points near the edges by about 2 meV.", "Each mass is that of one parabolic band with as many holes and the same conductivity or Seebeck coefficient.", "The values without an axis are for grains of all orientations side by side.", "While one sign of carrier conducts, the coefficient depends on how the relaxation time changes with energy, and not on its length. The second set of values has scattering in proportion to the density of states, which in doped crystals missed measurements by more, nearly always falling short, and sometimes had the wrong sign.", "Doping only moves the Fermi level in the static crystal's bands, which is crude at 10²¹ per cm³. Phonon drag and polarons are left out, and whether the crystal can be so doped or so heated isn't calculated.", "The remaining notes are on the crystal's structure and ground state.", "In a wide-gap oxide of Ti, V, Nb, Ta, Mo or W, the gap in r²SCAN is typically 0 to 15% below the measured edge of absorption, by our tests."], "caution": "Some of these results are doubtful; see the notes after them.", "structure": {"cell": {"a": 6.072, "c": 22.213}, "sites": [["Rb", "6c", 0, 0, 0.1965], ["Ba", "3a", 0, 0, 0], ["Mo", "6c", 0, 0, 0.4013], ["O", "6c", 0, 0, 0.3221], ["O", "18h", 0.1597, 0.8403, 0.5733]], "relaxed_in": "r²SCAN", "starting_structure": "a calculated one from the Materials Cloud three-dimensional crystals database, as copied in the data set Massive Atomic Diversity"}, "values": {"net_doping_per_cm3": [1e+18, 1e+19, 1e+20, 1e+21], "seebeck_coefficient_microvolt_per_K": {"300 K": [731, 533, 337, 165], "600 K": [834, 635, 438, 244], "900 K": [882, 684, 486, 289]}, "seebeck_coefficient_with_scattering_by_density_of_states_microvolt_per_K": {"300 K": [650, 452, 256, 74], "600 K": [759, 561, 363, 170], "900 K": [825, 627, 429, 234]}, "seebeck_coefficient_by_axis_microvolt_per_K": {"a": {"300 K": [726, 528, 332, 157], "600 K": [825, 627, 429, 235], "900 K": [875, 676, 478, 281]}, "c": {"300 K": [806, 609, 417, 249], "600 K": [896, 698, 500, 303], "900 K": [925, 727, 529, 330]}}, "conductivity_over_relaxation_time_1e18_per_ohm_m_s": {"300 K": [0.0044, 0.044, 0.43, 3.6], "600 K": [0.0023, 0.023, 0.22, 2.1], "900 K": [0.0015, 0.015, 0.15, 1.4]}, "conductivity_over_relaxation_time_by_axis_1e18_per_ohm_m_s": {"a": {"300 K": [0.0062, 0.061, 0.6, 4.9], "600 K": [0.003, 0.03, 0.3, 2.7], "900 K": [0.0019, 0.019, 0.19, 1.8]}, "c": {"300 K": [0.00083, 0.0083, 0.083, 0.87], "600 K": [0.00079, 0.0079, 0.079, 0.78], "900 K": [0.00066, 0.0066, 0.066, 0.65]}}, "fermi_level_below_the_valence_band_top_eV": {"300 K": [-0.16, -0.1, -0.04, 0.03], "600 K": [-0.4, -0.28, -0.16, -0.03], "900 K": [-0.65, -0.48, -0.3, -0.12]}, "conductivity_mass_in_electron_masses": {"300 K": [6.4, 6.4, 6.6, 7.9], "600 K": [12, 12, 13, 14], "900 K": [19, 19, 19, 20]}, "seebeck_mass_in_electron_masses": {"300 K": [6.3, 6.3, 6.4, 7.0], "600 K": [7.0, 7.0, 7.0, 7.0], "900 K": [6.8, 6.8, 6.8, 6.7]}, "highest_power_factor_over_relaxation_time_1e10_W_per_m_K2_s": {"300 K": 9.6, "600 K": 12, "900 K": 12}, "doping_at_that_power_factor_per_cm3": {"300 K": 1e+21, "600 K": 1e+21, "900 K": 1e+21}, "seebeck_coefficient_at_that_power_factor_microvolt_per_K": {"300 K": 165, "600 K": 244, "900 K": 289}, "gap_of_these_bands_eV": 6.03}, "ground_state": {"method": "r²SCAN", "program": "dft", "energy_above_hull_meV_per_atom": 0, "magnetic_order": "none"}, "notes_on_the_results": {"notes": ["The holes are so heavy that they may hop rather than move in bands, which the calculation assumes.", "The bands are r²SCAN's, corrected by a fit to HSE06's own levels at 35 k-points. Near the edges the fit misses a point that is left out of it by about 1 meV, on average.", "The bands have a gap of 6.03 eV, against a gap of 4.94 eV in r²SCAN with spin–orbit coupling.", "Within 0.3 eV of their top, the valence bands have maxima at Γ (one valley), at the zone-boundary point k = (0, 0, 1.5) (one valley, 0.07 eV lower), at the zone-boundary point k = (0, 0, 1.5) (one valley, 0.11 eV lower), at the zone-boundary point k = (0, 0, 1.5) (one valley, 0.14 eV lower) and further off at other points. Here k is in the reciprocal axes of the conventional cell. Valleys with a barrier of under 15 meV between them count as one.", "The highest power factor is sought among the dopings of 10¹⁷ to 10²¹ per cm³ that give the coefficient the carriers' own sign, and leave the Fermi level within 0.5 eV of the gap. At 300, 600 and 900 K it is still rising at one of those limits."]}, "run_times": {"this_property": ["r²SCAN+SOC single point with band energies, 4 runs (13 atoms, 49 k-points): from 7 s (bands at 5 k-points) to 18 s (bands at 28 k-points) on 16 vCPUs (Intel Xeon), summing to 49 s.", "Gaussian-process model of a hybrid's correction to the bands, 3 runs: 1 to 2 s each on 4 vCPUs, summing to 4 s.", "HSE06+SOC single point with band energies, 2 runs (13 atoms, 25 k-points, light settings): 2.4 min (bands at 12 k-points) and 2.5 min (bands at 18 k-points) on 16 vCPUs (Intel Xeon).", "BoltzTraP2, band interpolation and Boltzmann transport (13 atoms, 17 bands, 53 irreducible k-points): 7 s on 4 vCPUs (AMD EPYC).", "BoltzTraP2, band interpolation and search for valleys (13 atoms, 17 bands, 53 irreducible k-points): 4 s on 4 vCPUs (AMD EPYC).", "Together these used 93 vCPU-minutes."]}}